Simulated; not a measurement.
{"formula": "HgCdTe2", "space_group": "P-4m2", "property": "Pockels effect", "method": {"name": "r²SCAN perturbation theory for χ⁽²⁾, the Raman tensors and the Born charges, and r²SCAN+rVV10 finite displacements for the vibrations at Γ, in a clamped cell at 0 K and at low optical frequency", "program": "The DFT code, with our own scripts for combining those by Veithen, Gonze and Ghosez's formula", "known_error": "The error of these figures isn't known, since our tests against measurement counted no such run."}, "notes": ["If spin–orbit coupling, which this response leaves out, makes the real gap narrower than r²SCAN's is without it, the electrons' response is probably larger, and if it closes or inverts the gap these values don't hold.", "The remaining notes are on the crystal's structure and ground state.", "The ground state's two gaps alone don't show whether spin–orbit coupling has inverted the bands.", "With spin–orbit coupling a gap in r²SCAN+rVV10 is usually too narrow, unless the bands are inverted, so it needn't be nearer the real one than the gap without."], "caution": "Some of these results are doubtful; see the notes after them.", "structure": {"cell": {"a": 4.615, "c": 6.511}, "sites": [["Hg", "1a", 0, 0, 0], ["Cd", "1c", 0.5, 0.5, 0.5], ["Te", "2g", 0, 0.5, 0.2511]], "relaxed_in": "r²SCAN+rVV10", "starting_structure": "an ordered model of a disordered alloy, made by putting other elements into a structure from the Materials Project or the Crystallography Open Database and relaxing it with the learned potential PET-OMat"}, "values": {"largest_r_pm_per_V": null, "largest_n3r_pm_per_V": null, "largest_n3r_over_the_permittivity_along_the_field_pm_per_V": null}, "ground_state": {"method": "r²SCAN+rVV10", "program": "dft", "energy_above_hull_meV_per_atom": 5, "magnetic_order": "none"}, "notes_on_the_results": {"notes": ["This run failed a check, so its figures are only in these notes, as calculated, and aren't given as values. In r²SCAN+rVV10 the least direct gap is only 0.30 eV, which is too small for us to rely on a response of third order.", "The electrons' response keeps r²SCAN's own gap, which is about 0.3 eV on its k-mesh, though a mesh can miss the band edges. The cell is clamped, as above its acoustic resonances, so the part that a piezoelectric strain adds is left out.", "r in pm/V, with its electrons' and its ions' parts in brackets, and x, y and z along a, b and c: r₅₁ = +15.5 (+12.0, +3.56), r₁₃ = +12.5 (+11.7, +0.76), and symmetry gives the rest.", "The largest coefficient for any polarisation of the light and direction of the field is 17.0 pm/V, for light polarised at θ = 51° from z and φ = 0° from x, and a field at θ = 64° from z and φ = 0° from x. The clamped permittivity along that field is 17.2.", "Of that coefficient, taken as positive, the electrons give +13.6 pm/V and the ions +3.34. The ions' largest part comes from the vibration at 20 cm⁻¹ (+3.08 pm/V, with its kinetic energy 37% on Hg, 32% on Cd and 31% on Te).", "The electrons' refractive index n at low frequency is 3.290 for light polarised across c and 3.254 along it. A field E changes the refractive index n by −n³rE/2.", "The product n³r reaches 596 pm/V, for about the same light and field as r.", "The ratio of n³r to the clamped permittivity along the field reaches 35.0 pm/V, for light polarised at θ = 54° from z and φ = 0° from x, and a field at θ = 54° from z and φ = 0° from x. There n is 3.277, the clamped permittivity is 16.8, and r is 16.7 pm/V, of which the electrons give +13.7 pm/V and the ions +3.03. The ions' largest part comes from the vibration at 20 cm⁻¹ (+2.68 pm/V, with its kinetic energy 37% on Hg, 32% on Cd and 31% on Te).", "The remaining notes are on the crystal's structure and ground state.", "In r²SCAN+rVV10, a gap as narrow as this crystal's is often half the real one, or less."]}, "run_times": {"this_property": ["r²SCAN DFPT Raman tensors and χ⁽²⁾ with their ground state (4 atoms, 100 k-points, 968-point k-mesh for the density and further k-points of its own for the field's response): 11 min on 16 vCPUs (AMD EPYC).", "r²SCAN+rVV10 finite-difference Γ-point phonons with their ground state (4 atoms, 256 k-points): 20 s on 16 vCPUs (AMD EPYC).", "r²SCAN DFPT permittivity and Born charges with their ground state (4 atoms, 256 k-points, 1,372-point k-mesh for the density and further k-points of its own for the field's response): 79 s on 4 vCPUs (AMD EPYC).", "Together these used 3.0 vCPU-hours."]}}